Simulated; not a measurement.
{"formula": "LaRhAuAl2", "space_group": "P4/nmm", "property": "Mössbauer parameters", "of": {"nucleus": "197Au"}, "method": {"name": "r²SCAN", "program": "dft", "known_error": "Those of linear gold(I) were 11 to 38% too small, and those of square-planar gold(III) up to 1.9 mm/s off, most of all where the measured one is near zero."}, "notes": ["Spin–orbit coupling is left out, which can move the gradients at and beside Au. In our tests it moved some heavy elements' by next to nothing, and Bi's in Bi₂Se₃ by over half.", "The line was fitted to shifts from −1.47 to +2.45 mm/s, so one outside that range may be further off."], "values": {"sites": {"Au": {"isomer_shift_mm_per_s": null, "quadrupole_splitting_mm_per_s": 0.46, "Vzz_1e21_V_per_m2": 4.3, "asymmetry": 0, "Vzz_axis": "along c (towards a neighbouring Al)"}}}, "structure": {"origin_choice": 2, "cell": {"a": 4.38, "c": 10.297}, "sites": [["La", "2c", 0.25, 0.25, 0.239], ["Rh", "2a", 0.75, 0.25, 0], ["Au", "2c", 0.25, 0.25, 0.6374], ["Al", "2b", 0.75, 0.25, 0.5], ["Al", "2c", 0.25, 0.25, 0.8895]], "relaxed_in": "r²SCAN", "starting_structure": "a calculated one from the Open Quantum Materials Database"}, "ground_state": {"method": "r²SCAN", "program": "dft", "energy_above_hull_meV_per_atom": 38, "magnetic_order": "none"}, "notes_on_the_results": {"notes": ["The parameters are for atoms at rest. Velocities are for the γ ray of 77.3 keV. The splitting has the sign of eQVzz, for the ground level's tabulated quadrupole moment Q of +547 mb (Stone, IAEA, INDC(NDS)-0833, 2021).", "At Au the isomer shift comes out as +5.67 mm/s.", "By Löwdin's projections in the DFT code, Au's d orbitals hold 9.52 electrons, and dxy + dx²−y² − (dxz + dyz)/2 − dz² is −0.01, with z along the axis of Vzz. These counts move charge from anions to cations, so they compare only between sites with like neighbours, and to about 0.03 electron. A positive imbalance makes Vzz more positive, but uneven p orbitals, which aren't counted, often outweigh it.", "The isomer shift is against a source in Pt, from the density at the nucleus by a straight line that is fitted to the measured shifts of 12 sites. It misses those by nearly a fifth of their range, so the shift isn't given as a value."]}, "run_times": {"this_property": ["r²SCAN single point with electric field gradients (10 atoms, 1,960 k-points): 50 s on 4 vCPUs (Intel Xeon).", "r²SCAN single point with electric field gradients on a coarser k-mesh as a check (10 atoms, 968 k-points): 45 s on 4 vCPUs (Intel Xeon).", "r²SCAN single point (10 atoms, 432 k-points): 21 s on 4 vCPUs (AMD EPYC).", "Together these used 7.7 vCPU-minutes."]}}